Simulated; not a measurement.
{"formula": "Mo1.5Co0.5B", "space_group": "I4/mcm", "property": "random alloy", "of": {"alloy": "(Mo1-xCox)2B", "x": 0.25}, "method": {"name": "r²SCAN on a special quasirandom cell of 48 atoms, at 0 K and without the entropy of mixing", "program": "The DFT code, and icet 4.0 for the arrangement", "known_error": "We have no test on such alloys, and in our tests on eight alloys of two metals, the mixing energy missed the measured or fitted one by 17 meV per atom on average, and by 48 in Cu–Au."}, "notes": ["In our tests on metals, r²SCAN made strong magnets' moments 14% too large on average, and gave moments to many that have no magnetic order, which can also shift a mixing energy.", "r²SCAN puts the magnetic metals Cr, Fe and Co too low in energy beside many of their compounds, so one that has been made can seem unstable, most of all where that element is among its competing phases. In our tests, the formation energies of CoSb, Co₂P, Zr₂Co, HfCo₂, FeGe, FeSi and Cr₃Si lay about 0.1 to 0.2 eV per atom above measured ones, but those of Pt's alloys with Cr or Fe (CrPt₃, FePt, FePt₃ and Fe₃Pt) lay about as far below."], "caution": "Some of these results are doubtful; see the notes after them.", "structure": {"cell": {"a": 5.433, "c": 4.623}, "sites": [[{"Mo": 0.75, "Co": 0.25}, "8h", 0.169, 0.669, 0], ["B", "4a", 0, 0, 0.25]], "relaxed_in": "r²SCAN", "starting_structure": "one between the relaxed Mo2B and Co2B, both begun in the structure of Mo2B, which is a measured one from the Crystallography Open Database"}, "values": {"mixing_energy_meV_per_atom": 85.4, "interaction_parameter_eV_per_shared_site": 0.683, "formation_energy_eV_per_atom": -0.205, "net_spin_moment_μB_per_atom": 0.23, "mean_sizes_of_spin_moments_in_atomic_spheres_μB": {"Co": 1.36}, "density_g_per_cm3": 8.97, "volume_Å3_per_atom": 11.37, "volume_above_vegards_law_percent": 1.7}, "ground_state": {"method": "r²SCAN", "program": "dft", "energy_above_hull_meV_per_atom": 179}, "notes_on_the_results": {"notes": ["Those differ slightly, which adds to the error of any difference between the runs, and can by itself fail a check.", "By a learned potential, Mo2B would distort in this structure and gain 7 meV per atom. Its energy and volume leave that out, while the alloy's cell was free to distort, so the mixing energy may be too low, and the departure from Vegard's law may be the distortion's.", "Among measured and predicted phases the hull is of Mo2CoB2 (Immm) and Mo, and lies 94 meV per atom below the end members in this structure, from which the mixing energy is taken.", "The mixing energy takes the end members on the cell's own k-points, and would be 85.6 meV per atom with them on their usual meshes. In our tests on small cells of metals, the k-points left errors of up to 4 meV per atom in the mixing energy.", "The cell's spins were started in the ferromagnetic order that was found for Co2B. No other start was tried, so a lower state may exist, and a real alloy's spins may be disordered. The mixing energy is taken from each end member's own lowest state, which for Mo2B has no moments.", "The structure is the supercell's average, in Mo2B's symmetry, and the atoms lie up to 0.24 Å from its sites. A learned potential took the relaxation's first steps, and DFT finished it.", "The formation energy is relative to ferromagnetic fcc Co (lower in r²SCAN than its usual form), bcc Mo and α-rhombohedral B."]}, "run_times": {"this_property": ["r²SCAN single point, 11 runs: from 4 s (6 atoms, 8×8×8 k-mesh, light settings) to 12 s (12 atoms, 256 k-points, spin-polarised, light settings) on 4 vCPUs (AMD EPYC), summing to 82 s.", "r²SCAN relaxation (6 atoms, 8×8×8 k-mesh, 5 steps): 7 s on 4 vCPUs (AMD EPYC).", "r²SCAN relaxation (6 atoms, 11×11×11 k-mesh, 4 steps): 6 s on 16 vCPUs (AMD EPYC).", "r²SCAN single point with band energies (6 atoms, 9×9×9 k-mesh, bands at 248 k-points): 8 s on 4 vCPUs (AMD EPYC).", "The learned potential PET-OMat, first guess at the structure, which DFT may not use (6 atoms): 9 s on 4 vCPUs (AMD EPYC).", "r²SCAN single point, 14 runs: from 4 s (6 atoms, 576 k-points, spin-polarised, light settings) to 31 s (24 atoms, 144 k-points, spin-polarised, light settings) on 4 vCPUs, summing to 3.2 min.", "r²SCAN single point, 2 runs (spin-polarised): 22 s (12 atoms, 864 k-points) and 9.2 min (48 atoms, 6×6×6 k-mesh) on 16 vCPUs (Intel Xeon).", "r²SCAN relaxation (6 atoms, 9×9×9 k-mesh, spin-polarised, 7 steps): 22 s on 4 vCPUs (Intel Xeon).", "r²SCAN relaxation, 6 runs (spin-polarised): from 7 s (12 atoms, 360 k-points, 7 steps) to 12 min (48 atoms, 96 k-points, 6 steps) on 16 vCPUs, summing to 13 min.", "r²SCAN single point (6 atoms, 576 k-points, spin-polarised, light settings): 2.3 min on 4 vCPUs (Intel Xeon).", "r²SCAN single point with band energies (6 atoms, 12×12×12 k-mesh, bands at 349 k-points, spin-polarised): 8 s on 16 vCPUs (Intel Xeon).", "The learned potential PET-OMat, relaxations of the shaken end members, with the choice of their supercell (48 atoms): 29 s on 4 vCPUs (AMD EPYC).", "icet and the learned potential PET-OMat, search for a special quasirandom structure, and its relaxation to start DFT from (48 atoms): 34 s on 4 vCPUs (AMD EPYC).", "Together these used 6.8 vCPU-hours.", "Its runs, timed or not, include those on its pure end members."]}}